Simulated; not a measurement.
{"material": "amorphous Sc₀.₆La₀.₄O₁.₅ on GaN", "family": "amorphous insulators on GaN and silicon carbide", "design": {"channel": "GaN", "host": "Sc", "guest": "La", "share": 0.4, "nitrogen": 0}, "what": "one cell of amorphous Sc₀.₆La₀.₄O₁.₅", "formula": "La16Sc24O60", "method": "Quenched from the melt with the learned potential PET-MAD, which also gave the vibrations, and relaxed with its cell in r²SCAN (our DFT code). The gap with vibrations is from one snapshot, so its difference from the gap at rest is noisy. A gap is at Γ. It passes over one filled level for every 20 anions, and up to as many empty ones that are spread over fewer than ten atoms. The optical permittivity is from r²SCAN in VASP.", "check_against_measurements": {"summary": "Barriers for holes were compared with 18 photoemission values from three groups, mostly of simple oxides on GaN. A change of insulator within one group's values was 0.63 eV off, against 1.03 eV for predicting no change, but among the metal oxides alone it was hardly better than predicting no change. Barriers for electrons failed the same check (1.6 eV off, no better than no change), and oxynitrides, the interface's own dipole and the other properties are unchecked.", "properties": {"barrier for holes": {"bar": "missed, with an error in a change of 0.63 eV, where 0.5 was allowed and predicting no change gives 1.03", "least_change_taken_as_resolved": "0.65 eV"}}, "failed": {"barrier for electrons": "an error in a change of 1.63 eV, against a bar of 0.50 and 1.60 for predicting no change"}}, "known_limit": "Against 12 measured cases on GaN and SiC, ten of this method's conduction edges were within about 0.8 eV, as often high as low. MgO's was about 3 eV too low, and that of an oxide of Al and Ti 1.5 eV too high. So a change in the barrier for electrons between insulators was no better than predicting none.", "caveats": ["By our own rule, a cell is partly crystallised if its cations' strongest Bragg peak is over half a perfect crystal's. Glassy ones have 0.15 to 0.4 of it, and some lie between.", "The hybrid's gaps of these glasses can miss those of real films by about 2 eV either way. Silica's is 9.9 eV against a measured 8.9 (Afanas'ev and Stesmans, 2000), and MgO's barriers on GaN are 2.3 eV for holes and 0.1 for electrons, against a measured 1.2 and 2.8 (Supardan and colleagues, 2019)."], "quench_ps": 13.8, "partly_crystallised": false, "density_g_cm3": 4.971, "optical_permittivity_zz": 4.234, "gap_ev": {"r2scan": 4.325, "hse06": 5.456, "dielectric_dependent_pbe0": 6.078, "dielectric_dependent_pbe0_with_vibrations": 5.836}, "cations": {"La": {"anions_around": 7.25, "median_bond_angstrom": 2.509}, "Sc": {"anions_around": 5.75, "median_bond_angstrom": 2.11}}, "largest_force_left_ev_angstrom": 0.028, "structure_from_learned_potential": {"lattice_angstrom": [[11.182, 0.0, 0.0], [0.0, 11.182, 0.0], [0.0, 0.0, 11.182]], "sites_fractional": [["O", 0.4091, 0.9191, 0.1068], ["La", 0.48, 0.8601, 0.9245], ["Sc", 0.1587, 0.1703, 0.5769], ["O", 0.1283, 0.5899, 0.8052], ["La", 0.5475, 0.1811, 0.4631], ["O", 0.9961, 0.589, 0.4168], ["Sc", 0.2421, 0.8392, 0.1405], ["La", 0.3341, 0.4253, 0.5358], ["O", 0.5207, 0.065, 0.6371], ["Sc", 0.8304, 0.6473, 0.5336], ["Sc", 0.7482, 0.8903, 0.2933], ["O", 0.0691, 0.5328, 0.1881], ["O", 0.7685, 0.5647, 0.8862], ["O", 0.4941, 0.815, 0.7024], ["O", 0.0917, 0.8199, 0.4732], ["Sc", 0.3009, 0.6348, 0.8442], ["O", 0.8058, 0.8079, 0.4515], ["O", 0.7151, 0.3114, 0.3984], ["Sc", 0.387, 0.7089, 0.5845], ["O", 0.0625, 0.1391, 0.8407], ["O", 0.2372, 0.4328, 0.349], ["La", 0.5999, 0.5735, 0.7513], ["O", 0.8924, 0.225, 0.0789], ["O", 0.2428, 0.6215, 0.5082], ["O", 0.9181, 0.9704, 0.253], ["O", 0.3171, 0.2165, 0.4833], ["O", 0.3451, 0.2758, 0.8784], ["O", 0.7302, 0.0323, 0.4252], ["O", 0.2569, 0.7764, 0.7054], ["Sc", 0.8988, 0.1626, 0.7542], ["Sc", 0.7282, 0.0342, 0.9757], ["Sc", 0.3763, 0.957, 0.6638], ["O", 0.7444, 0.1774, 0.8565], ["O", 0.0037, 0.2968, 0.3006], ["O", 0.9658, 0.5876, 0.643], ["O", 0.5136, 0.4452, 0.3502], ["Sc", 0.0174, 0.1168, 0.013], ["O", 0.5276, 0.6255, 0.5045], ["La", 0.1466, 0.3632, 0.8482], ["Sc", 0.6751, 0.4276, 0.2488], ["O", 0.5752, 0.5573, 0.1566], ["O", 0.9993, 0.8317, 0.7002], ["O", 0.0884, 0.7506, 0.1679], ["Sc", 0.8488, 0.845, 0.807], ["La", 0.8383, 0.1679, 0.2819], ["O", 0.3894, 0.881, 0.486], ["Sc", 0.2146, 0.9379, 0.4438], ["Sc", 0.4387, 0.9062, 0.2916], ["La", 0.1389, 0.9029, 0.8329], ["O", 0.4927, 0.6499, 0.9229], ["Sc", 0.9023, 0.6026, 0.2674], ["Sc", 0.1059, 0.6195, 0.0258], ["O", 0.1348, 0.2505, 0.0701], ["La", 0.9436, 0.963, 0.516], ["O", 0.5001, 0.0702, 0.3035], ["O", 0.2596, 0.5118, 0.9807], ["Sc", 0.6329, 0.4579, 0.4903], ["Sc", 0.5505, 0.1397, 0.1461], ["O", 0.8147, 0.9905, 0.6998], ["O", 0.7548, 0.4979, 0.6108], ["O", 0.3357, 0.702, 0.2669], ["O", 0.1526, 0.3476, 0.6302], ["Sc", 0.5004, 0.6319, 0.3124], ["La", 0.531, 0.2203, 0.7915], ["O", 0.1292, 0.9749, 0.0525], ["O", 0.5353, 0.349, 0.6042], ["La", 0.7793, 0.3618, 0.9556], ["O", 0.9582, 0.7294, 0.9393], ["Sc", 0.9417, 0.5761, 0.8228], ["La", 0.3052, 0.116, 0.0042], ["Sc", 0.1076, 0.6985, 0.6117], ["La", 0.2153, 0.2306, 0.293], ["La", 0.9518, 0.3914, 0.5528], ["La", 0.4378, 0.429, 0.0414], ["O", 0.8288, 0.4746, 0.1535], ["O", 0.9194, 0.3483, 0.7678], ["O", 0.5802, 0.398, 0.8873], ["O", 0.6936, 0.8615, 0.9237], ["La", 0.6527, 0.8928, 0.5855], ["O", 0.7031, 0.0293, 0.1534], ["O", 0.5854, 0.7976, 0.2881], ["Sc", 0.1753, 0.5982, 0.3336], ["O", 0.9642, 0.1759, 0.5885], ["O", 0.7527, 0.56, 0.3728], ["O", 0.3911, 0.2381, 0.1429], ["O", 0.6459, 0.2903, 0.1375], ["La", 0.7013, 0.6746, 0.0438], ["O", 0.2074, 0.0087, 0.628], ["O", 0.242, 0.7615, 0.9685], ["O", 0.2617, 0.9589, 0.2769], ["O", 0.8308, 0.7553, 0.1844], ["Sc", 0.0038, 0.3742, 0.137], ["O", 0.0002, 0.4683, 0.9673], ["O", 0.389, 0.5613, 0.7047], ["Sc", 0.9634, 0.8647, 0.1123], ["O", 0.3395, 0.9907, 0.8371], ["O", 0.5418, 0.087, 0.9695], ["O", 0.111, 0.0886, 0.4244], ["O", 0.9038, 0.976, 0.9596], ["O", 0.7545, 0.7385, 0.689]]}, "structure_after_r2scan": {"lattice_angstrom": [[11.402, -0.103, 0.263], [-0.103, 11.053, 0.274], [0.263, 0.274, 11.31]], "sites_fractional": [["O", 0.4131, 0.9472, 0.1132], ["La", 0.4789, 0.8641, 0.9309], ["Sc", 0.1662, 0.1734, 0.5842], ["O", 0.1426, 0.5953, 0.8052], ["La", 0.5177, 0.1965, 0.4543], ["O", 0.9672, 0.5754, 0.4183], ["Sc", 0.2649, 0.8314, 0.1533], ["La", 0.3338, 0.4372, 0.5294], ["O", 0.5228, 0.0676, 0.6271], ["Sc", 0.8527, 0.665, 0.5479], ["Sc", 0.7585, 0.8879, 0.2769], ["O", 0.0499, 0.5172, 0.1979], ["O", 0.7887, 0.5921, 0.8823], ["O", 0.4956, 0.8108, 0.6983], ["O", 0.0699, 0.8313, 0.5093], ["Sc", 0.31, 0.6395, 0.8478], ["O", 0.817, 0.8091, 0.4378], ["O", 0.694, 0.3144, 0.3887], ["Sc", 0.3868, 0.7112, 0.5841], ["O", 0.086, 0.1355, 0.8595], ["O", 0.2038, 0.4332, 0.3664], ["La", 0.598, 0.5858, 0.7433], ["O", 0.8819, 0.221, 0.0553], ["O", 0.2337, 0.6377, 0.5058], ["O", 0.9211, 0.9857, 0.1961], ["O", 0.3134, 0.2293, 0.4785], ["O", 0.3556, 0.2833, 0.8784], ["O", 0.7481, 0.0288, 0.4006], ["O", 0.2622, 0.7833, 0.709], ["Sc", 0.9147, 0.1449, 0.7736], ["Sc", 0.7274, 0.0393, 0.9699], ["Sc", 0.3808, 0.9556, 0.6694], ["O", 0.7465, 0.1803, 0.8411], ["O", 0.9819, 0.2692, 0.2887], ["O", 0.9747, 0.5867, 0.6564], ["O", 0.4964, 0.4419, 0.3585], ["Sc", 0.0062, 0.0975, 0.0343], ["O", 0.5234, 0.6263, 0.5034], ["La", 0.1475, 0.3632, 0.8511], ["Sc", 0.6461, 0.4188, 0.238], ["O", 0.5664, 0.5564, 0.1458], ["O", 0.9897, 0.7941, 0.754], ["O", 0.1181, 0.731, 0.2036], ["Sc", 0.8286, 0.8591, 0.7877], ["La", 0.7969, 0.1794, 0.2545], ["O", 0.3895, 0.8841, 0.491], ["Sc", 0.2116, 0.9326, 0.4615], ["Sc", 0.4384, 0.9012, 0.3047], ["La", 0.1365, 0.9013, 0.8481], ["O", 0.4933, 0.6468, 0.9146], ["Sc", 0.8735, 0.578, 0.269], ["Sc", 0.1225, 0.6058, 0.0483], ["O", 0.1218, 0.24, 0.0772], ["La", 0.9352, 0.9974, 0.4896], ["O", 0.5077, 0.0672, 0.3086], ["O", 0.2623, 0.5069, 0.9847], ["Sc", 0.6348, 0.4621, 0.4848], ["Sc", 0.529, 0.1182, 0.1372], ["O", 0.8186, 0.9923, 0.6711], ["O", 0.7625, 0.5072, 0.5898], ["O", 0.3763, 0.7242, 0.2567], ["O", 0.1615, 0.3503, 0.6401], ["Sc", 0.52, 0.6357, 0.3123], ["La", 0.5403, 0.2203, 0.7823], ["O", 0.1289, 0.9573, 0.0568], ["O", 0.5317, 0.3548, 0.6033], ["La", 0.7871, 0.3681, 0.9348], ["O", 0.0047, 0.7299, 0.9845], ["Sc", 0.9676, 0.6157, 0.8425], ["La", 0.2911, 0.1199, 0.9981], ["Sc", 0.1176, 0.7009, 0.6341], ["La", 0.1987, 0.2398, 0.2907], ["La", 0.9573, 0.3925, 0.5783], ["La", 0.442, 0.4221, 0.0242], ["O", 0.8158, 0.4527, 0.1531], ["O", 0.9336, 0.3333, 0.7798], ["O", 0.594, 0.4034, 0.8737], ["O", 0.6932, 0.8623, 0.9222], ["La", 0.6451, 0.8895, 0.5523], ["O", 0.6914, 0.0194, 0.1444], ["O", 0.5964, 0.8102, 0.3095], ["Sc", 0.1356, 0.5931, 0.3467], ["O", 0.9822, 0.1738, 0.6047], ["O", 0.7092, 0.565, 0.3382], ["O", 0.3778, 0.2302, 0.1392], ["O", 0.6272, 0.2778, 0.1335], ["La", 0.7062, 0.6751, 0.0412], ["O", 0.2179, 0.0123, 0.6354], ["O", 0.2649, 0.7623, 0.9794], ["O", 0.2598, 0.9404, 0.2931], ["O", 0.8393, 0.7429, 0.1849], ["Sc", 0.989, 0.3633, 0.131], ["O", 0.0065, 0.4738, 0.9711], ["O", 0.3872, 0.5643, 0.7055], ["Sc", 0.9946, 0.8358, 0.1297], ["O", 0.3471, 0.991, 0.8397], ["O", 0.5498, 0.0833, 0.9569], ["O", 0.1233, 0.0893, 0.4323], ["O", 0.9008, 0.9953, 0.9113], ["O", 0.7451, 0.7481, 0.6728]]}, "run_times": ["r²SCAN and HSE06 on the channel's crystal in our DFT code (4 atoms): 11 s on 16 vCPUs (Intel Xeon).", "melt, quench and vibrations of the glass with PET-MAD, 6 runs (100 atoms): 1,692 to 2,012 s each on 4 vCPUs (AMD EPYC).", "r²SCAN relaxation of the glass in our DFT code, 6 runs (100 atoms): 200 to 399 s each on 16 vCPUs (AMD EPYC, Intel Xeon).", "levels of the glass in our DFT code, once with HSE06 and twice with dielectric-dependent PBE0, 6 runs (100 atoms): 235 to 506 s each on 16 vCPUs (AMD EPYC, Intel Xeon).", "melt and quench of the insulator on the channel with PET-MAD, 10 runs (282 atoms): 1,252 to 2,584 s each on 16 vCPUs (AMD EPYC).", "r²SCAN relaxation of the stack in our DFT code, 10 runs (372 atoms): 445 to 986 s each on 16 vCPUs (Intel Xeon)."]}